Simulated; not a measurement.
{"formula": "LiPaCS", "space_group": "R-3m", "property": "orbital make-up of the electronic states", "method": {"name": "r²SCAN, with Löwdin's projections of the states", "program": "our DFT code", "known_error": "In our tests on 61 crystals, our DFT code and VASP agreed within 0.05 eV on a centre and 1 point on a share nine times in ten, but another choice of orbitals often changes a share by 10 to 60% of itself, and typically moves a centre by 0.1 eV, or by 0.3 for an early metal's d and 0.7 for a metal's p."}, "notes": ["Our DFT code projects the states on free atoms' orbitals, made orthogonal by Löwdin's method, and our own script averages over energy, so counts and shares are approximate.", "A shell's centre is the mean energy of the middle 80% of its filled states, over all its element's atoms, and its marks are the means around their 10% and 90% points. Its count includes its share of the bonds, so a formally empty shell has one too.", "Energies are from the valence-band top, and states are counted down to −12 eV, or −17 for Pa 6d, C 2p and S 3p. A shell may have gaps between its marks, so its centre is a mean and needn't be a level. Weight in a distant band can pull a mark far out, and the centre too.", "In reality the 5f states of Pa are much changed by spin–orbit coupling and by correlation, which are left out, so their figures are only a rough guide.", "The shares of the highest filled and the lowest empty state are means over any states that are degenerate with them. Those within 0.3 eV can differ, since a flatter band nearby can outweigh that state.", "The rest of the states lies in shells that aren't named, such as most elements' outer s, or in no orbital, as between the atoms. Most metals' empty p shells aren't projected on, so their neighbours' counts and shares take in part of that weight.", "The d shell of Pa is wide enough to take in part of the neighbours' states, so its weight in the filled states can be too high.", "The remaining notes are on the crystal's structure and ground state.", "Few compounds of Pa have been made, so a missing competing phase is likelier than usual."], "values": {"filled_shells": {"Pa 6d": {"electrons_per_atom": 2.7, "centre_eV": null, "lower_mark_eV": null, "upper_mark_eV": -1.6}, "Pa 5f": {"electrons_per_atom": 1.6, "centre_eV": -1.69, "lower_mark_eV": -4.7, "upper_mark_eV": -0.6}, "C 2p": {"electrons_per_atom": 2.8, "centre_eV": -1.96, "lower_mark_eV": -3.6, "upper_mark_eV": -0.8}, "S 3p": {"electrons_per_atom": 4.9, "centre_eV": -3.71, "lower_mark_eV": -4.8, "upper_mark_eV": -2.2}}, "shares_within_0.3_eV_of_the_valence_band_top_percent": {"Pa 5f": 53, "C 2p": 39, "Pa 6d": 4, "the rest": 4}, "shares_within_0.3_eV_of_the_conduction_band_bottom_percent": {"Pa 5f": 77, "Pa 6d": 15, "S 3p": 2, "C 2p": 1, "the rest": 5}, "shares_of_the_highest_filled_state_percent": {"Pa 5f": 55, "C 2p": 37, "Pa 6d": 4, "the rest": 4}, "shares_of_the_lowest_empty_state_percent": {"Pa 5f": 72, "Pa 6d": 12, "S 3p": 3, "the rest": 12}}, "structure": {"cell": {"a": 3.943, "c": 30.021}, "sites": [["Li", "6c", 0, 0, 0.1957], ["Pa", "6c", 0, 0, 0.381], ["C", "6c", 0, 0, 0.3035], ["S", "6c", 0, 0, 0.1124]], "relaxed_in": "r²SCAN", "starting_structure": "a calculated one from the Alexandria database"}, "ground_state": {"method": "r²SCAN", "program": "our DFT code", "energy_above_hull_meV_per_atom": 4, "magnetic_order": "none"}, "notes_on_the_results": {"notes": ["Part of Pa 6d lies far down, among the s bands, which pull its lower mark down to −10.0 eV, and can pull its centre too, which comes out at −4.15 eV, so neither is given as a value.", "The remaining notes are on the crystal's structure and ground state.", "At its size, the gap in r²SCAN is typically 20 to 40% too narrow, by our tests, and can be under half the real one."]}, "run_times": {"this_property": ["Our DFT code, r²SCAN single point with density of states (8 atoms, 9×9×9 k-mesh, 16×16×16 k-mesh for the density of states): 36 s on 16 vCPUs (Intel Xeon)."]}}